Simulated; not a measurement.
{"formula": "Y3MnAu5", "space_group": "R-3", "property": "magnetocrystalline anisotropy and orbital moments", "method": {"name": "r²SCAN with spin–orbit coupling, in the projected form, by second variation, summed by tetrahedra", "program": "dft", "known_error": "On 20 ferromagnetic metals in our tests, given their measured structures and orders, it had the measured easy direction for 16 and the anisotropy constant within a factor of two for 10, but another order can reverse its sign. r²SCAN has no unique form for spins that can tilt. On 60 random magnets with small cells, in the DFT code but with smearing, older PAW data and coarser k-meshes, the spin–orbit part in its multicollinear form, which we trust less, differed from the projected form's by a median of 21%, and had the other sign for 6. In the projected form, second variation came within 10% of self-consistent runs for 56 of the 58 of those that had both."}, "notes": ["These values belong to the calculated collinear order, which may well not be the real one, and another order would have others.", "With so heavy an element, second variation can be a third off a self-consistent result.", "The anisotropy is for 0 K, and includes the dipolar energy. We haven't tested the orbital moments against measurements.", "An element's sites are numbered as they come in the structure.", "The remaining notes are on the crystal's structure and ground state.", "r²SCAN can give a metal moments that are too large, or that the real one lacks, and can choose the wrong order."], "caution": "The crystal's structure or ground state is in some doubt; see the notes after the results.", "values": {"anisotropy_constant_MJ_per_m3": 0.44, "anisotropy_energy_meV_per_magnetic_atom": 0.52, "easy_axis": "c", "direction_is_clear_of_the_k_point_error": true, "orbital_moments_μB": {"spins along c": {"Mn": -0.009, "Au3": 0.01, "Au4": 0.011}, "spins along a": {"Mn": -0.016, "Au3": 0.012, "Au4": 0.011}}}, "structure": {"cell": {"a": 8.513, "c": 18.156}, "sites": [["Y", "18f", 0.0104, 0.289, 0.0987], ["Mn", "6c", 0, 0, 0.3462], ["Au", "3a", 0, 0, 0], ["Au", "3b", 0, 0, 0.5], ["Au", "6c", 0, 0, 0.1992], ["Au", "18f", 0.004, 0.3863, 0.9367]], "relaxed_in": "r²SCAN", "starting_structure": "a measured one from the Crystallography Open Database"}, "ground_state": {"method": "r²SCAN", "program": "dft", "energy_above_hull_meV_per_atom": 16, "magnetic_order": "antiferromagnetic", "kind_of_order_is_decided_in_this_method": false}, "notes_on_the_results": {"notes": ["In the calculated order, spins are parallel out to 4.94 Å, and opposed in all of the Mn–Mn pairs at 5.59 Å and in all at 7.80 Å. The real crystal's pattern can be another.", "Spin–orbit coupling is added to the collinear state by second variation. In r²SCAN the spin moments within atomic spheres are Mn ±4.21, Au3 ±0.03 μB.", "The easy axis is c. Spins at right angles to it, along a, cost 0.52 meV per magnetic atom more, so K = 0.44 MJ/m³, to within about 0.14 from the k-points and how they are summed.", "In meV per magnetic atom, the energy along a less that along c is made of +0.90 from spin–orbit coupling in second variation with smearing, −0.34 from removing the smearing and −0.04 from the dipolar fields between the atoms (without a sample's shape). Half the change in each element's spin–orbit energy is Y −0.14, Mn +0.08, Au +1.06. That splits what two elements cause together equally between them, and would add up to the first part if second order were exact.", "Orbital moments are means over a site's atoms, projected on orthogonalised (Löwdin) atomic orbitals, in second variation, and positive where parallel to the atom's spin.", "The dipolar part is summed over the spin density of the run without spin–orbit coupling. It leaves out each atom's field on itself, taking an atom to be all the points that lie nearest to it.", "In its projected form, r²SCAN sees the spin density only along the direction that is being tested, so a tilt of the spins away from that direction has no exchange field.", "The finest k-mesh has 1,323 points. The directions' energies are summed on it by tetrahedra, which have no smearing but converge more slowly with the k-mesh. The density, the spin and orbital moments and the elements' shares have a Gaussian smearing of 0.1 eV. The PAW data and the cutoff, of 528 eV, are the defaults of the DFT code.", "The remaining notes are on the crystal's structure and ground state.", "The magnetic order is undecided, since the lowest states are too close to rank with confidence."]}, "run_times": {"this_property": ["r²SCAN single point (36 atoms, 49 k-points, spin-polarised): 49 s on 16 vCPUs (Intel Xeon).", "NumPy and SciPy, dipolar sum over the spin density: 20 s on 16 vCPUs (Intel Xeon).", "r²SCAN single point with force-theorem magnetic anisotropy, continued from the converged state, 3 runs (36 atoms, 49 k-points, spin-polarised): from 90 s to 18 min (1,323-point k-mesh for the non-self-consistent bands) on 16 vCPUs (Intel Xeon), summing to 27 min.", "Together these used 7.5 vCPU-hours."]}}